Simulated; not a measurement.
{"formula": "SrEuH2Cl2", "space_group": "P4mm", "property": "relaxed structure and formation energy", "method": {"name": "r²SCAN", "program": "dft", "known_error": "On oxides and halides in our tests, it missed measured formation enthalpies by 0.07 eV per atom and volumes by 1% on average. Its competing phases and elements may have used any of our builds. Put on one zero, their energies agreed within 0.13 meV per atom in nine of ten, but about one magnetic run in fifty ended in another state."}, "notes": ["A learned potential took the relaxation's first steps, and DFT finished it. No distortion of lower symmetry was looked for, except any that an order of spins or orbitals brings, so the crystal may be unstable against one.", "The hull is built from a list of measured and predicted phases of these elements, in the same method. Most of those were relaxed by a learned potential and then loosely by DFT, which in a few left the potential's cell as it was.", "The formation energy leaves out zero-point energy, which matters with so much hydrogen.", "A label such as Cl1 counts that element's sites, in the structure's order.", "Our list of phases has no other structure of this formula, so none was compared.", "r²SCAN can make the volume of a compound of divalent Eu 5% too small.", "r²SCAN can choose the wrong magnetic order, or give one to a crystal that really has none."], "caution": "Some of these results are doubtful; see the notes after them.", "structure": {"cell": {"a": 4.058, "c": 6.959}, "sites": [["Sr", "1a", 0, 0, 0], ["Eu", "1b", 0.5, 0.5, 0.4037], ["H", "2c", 0.5, 0, 0.2059], ["Cl", "1a", 0, 0, 0.5512], ["Cl", "1b", 0.5, 0.5, 0.8492]], "relaxed_in": "r²SCAN", "before_relaxation": {"source": "a calculated one from the Open Quantum Materials Database", "space_group": "P4mm", "cell": {"a": 4.03, "c": 6.888}, "sites": [["Sr", "1a", 0, 0, 0], ["Eu", "1b", 0.5, 0.5, 0.4045], ["H", "2c", 0.5, 0, 0.2038], ["Cl", "1a", 0, 0, 0.5416], ["Cl", "1b", 0.5, 0.5, 0.8421]]}}, "values": {"formation_energy_eV_per_atom": -1.797, "energy_above_hull_meV_per_atom": 2, "cohesive_energy_eV_per_atom": 3.67, "band_gap_eV": 0.79, "gap_is_direct": false, "least_direct_gap_eV": 0.83, "density_g_per_cm3": 4.53, "volume_Å3_per_atom": 19.1, "magnetic_order": "ferromagnetic", "kind_of_order_is_decided_in_this_method": false, "net_moment_μB_per_formula_unit": 7.0, "dimensions_of_bonding": 3, "is_polar": true, "nearest_neighbours_Å": {"Eu–H": 2.45, "Sr–H": 2.48, "Eu–Cl": 3.05, "Sr–Cl": 3.06}, "neighbours": {"Sr": "4 H at 2.48 Å and 5 Cl (4 at 3.06 and 1 at 3.12 Å) [1 more Cl at 3.84 Å]", "Eu": "4 H at 2.45 Å and 5 Cl (4 at 3.05 and 1 at 3.10 Å) [1 more Cl at 3.86 Å]", "H": "2 Eu at 2.45 Å and 2 Sr at 2.48 Å", "Cl1": "4 Eu at 3.05 Å and 1 Sr at 3.12 Å", "Cl2": "4 Sr at 3.06 Å and 1 Eu at 3.10 Å"}, "lowest_mixture_of_other_formulas": [{"formula": "EuHCl", "space_group": "P4/nmm", "share_of_atoms": 0.5, "formation_energy_eV_per_atom": -1.776, "structure_is_from": "the Materials Project"}, {"formula": "SrHCl", "space_group": "P4/nmm", "share_of_atoms": 0.5, "formation_energy_eV_per_atom": -1.821, "structure_is_from": "the Materials Project"}], "energy_above_that_mixture_meV_per_atom": 2}, "notes_on_the_results": {"notes": ["Through its 4 H and 5 Cl, Sr shares faces with 4 Sr, edges with 8 Eu, and corners with 4 Sr. Through its 4 H and 5 Cl, Eu shares faces with 4 Eu, edges with 8 Sr, and corners with 4 Eu.", "The formation energy is relative to fcc Sr (ferromagnetic in r²SCAN, unlike the real metal; the moments lower that metal by about 8 meV per Sr atom), distorted bcc Eu (antiferromagnetic in r²SCAN), H₂ molecules and Cl₂ molecules.", "The magnetic order is undecided, since the lowest states are too close to rank with confidence.", "The gap depends on the order: in r²SCAN and on the same k-points, another state, with opposed spins and no net moment, has a gap that is 0.07 eV wider.", "The band gap is indirect, from X to Z. Both edges of the gap belong to the majority spin. The least direct gap within one spin lies at Z. r²SCAN puts europium's filled 4f states too high, so the real gap may be much wider than r²SCAN's."]}, "run_times": {"relaxation_and_ground_state": ["The learned potential PET-OMat, first guess at the structure, which DFT may not use (6 atoms): 8 s on 4 vCPUs (Intel Xeon).", "r²SCAN single point, 14 runs (spin-polarised): from 7 s (6 atoms, 128 k-points, light settings) to 39 s (12 atoms, 196 k-points) on 4 vCPUs, summing to 3.8 min.", "r²SCAN relaxation (6 atoms, 150 k-points, spin-polarised, 6 steps): 22 s on 4 vCPUs (Intel Xeon).", "r²SCAN single point with band energies, 2 runs (6 atoms, 392 k-points, spin-polarised): 11 s (bands at 15 k-points) and 14 s (bands at 125 k-points) on 4 vCPUs (AMD EPYC).", "Together these used 19 vCPU-minutes."]}}